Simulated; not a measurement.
{"guest": "Sn", "face": "RuAl(110)", "about": "Sn in place of Ru, from the face inwards. That bears on whether it gathers at the face of a growing film of RuAl, or is buried in it. The face was cut from the crystal with a = 2.99 Å, with Al and Ru outermost. In r²SCAN+rVV10 a thinner clean slab has a lower magnetic state, which isn't used.", "method": "Plane-wave PAW DFT in VASP 6.6.1, with its usual datasets at 450 eV. rev-vdW-DF2 made the structures, from the proposals of the learned potential PET-MAD. RPBE, BEEF-vdW and r²SCAN+rVV10 are single points on those, with all lengths scaled to each one's own lattice. The face is an ideal one, in a small cell with no other defect, and energies are electronic unless they say otherwise. The slab is Al36Ru36, 10.6 Å thick with its lowest 24 atoms held, in a cell of 0.76 nm² by 24.1 Å. Its k-mesh is 3×3 for structures and 4×4 shifted for energies, which are extrapolated from a Gaussian smearing of 0.2 eV, and have a dipole correction. The slab's runs have no spin, and each state was tested for a magnet from one start in rev-vdW-DF2. Against rev-vdW-DF2's, lengths are +1.0% in RPBE, +0.6% in BEEF-vdW, -0.4% in r²SCAN+rVV10. The guest is counted from solid α-Sn, and the atom that it replaces from solid Ru, which needn't be in equilibrium with this compound.", "search": "One Ru atom was replaced in each of 3 of its planes. At each site, PET-MAD relaxed 32 starts up to 1.5 Å off the site, and DFT the lowest one or two that stayed within 2.4 Å of it and left the other atoms on theirs. Any structure in which whole planes of the film had slid was set aside, even if lower, since these values are for the unfaulted film. The guest may be lower between the atoms, on top of the face, or where a neighbour has filled the site, none of which is sought here, and nor is any barrier.", "known_errors": ["Our check against measurements, mostly quoted ones, had only lone atoms in pure metals, with no halogen and only two on a lattice site. It added the interstitials' zero-point energies. For the deepest H's energy against the enthalpy of solution in the bulk, in 14 cases (H), rev-vdW-DF2 was off by a mean 0.11 eV (24% of their mean size), and by 21% in the changes between them, which met our mark. The first figure is 42% in RPBE, 52% in BEEF-vdW and 23% in r²SCAN+rVV10. For the face's state against the deepest, beside the enthalpy of segregation, in 15 cases (C, S, Si and H), rev-vdW-DF2 was off by a mean 0.29 eV (23% of their mean size), and by 56% in the changes between them, which missed our mark. The first figure is 25% in RPBE, 25% in BEEF-vdW and 30% in r²SCAN+rVV10. Those on a lattice site were off by 0.70 eV (50%) and 0.75 eV (79%), against measurements that we had marked beforehand as weak.", "In random samples, the differences between a case's states and tops moved by a mean 0.01 eV (1% of their mean size) and at most 0.10 eV, in 174 cases, with two more k-points each way in rev-vdW-DF2. Lone atoms' formation energies then moved by a mean 0.01 eV (1% of their mean size) and at most 0.14 eV, in 171 cases. The Bader charges' grid wasn't tested.", "Our DFT code, a second code with its own datasets, differed on the energies between states and tops by a mean 0.02 eV (1% of their mean size) and at most 0.14 eV, in 122 cases, and in r²SCAN+rVV10 by a mean 0.02 eV (1% of their mean size) and at most 0.15 eV, in 122 cases. It didn't repeat the formation energies.", "On lattice sites, a larger slab moved those differences in rev-vdW-DF2 by a mean 0.11 eV (13% of their mean size) and at most 0.53 eV, in 18 cases, and the formation energies by a mean 0.09 eV (5% of their mean size) and at most 0.59 eV, in 20 cases.", "Between the atoms, a larger slab moved those differences in rev-vdW-DF2 by a mean 0.08 eV (4% of their mean size) and at most 0.37 eV, in 9 cases, and the formation energies by a mean 0.05 eV (4% of their mean size) and at most 0.20 eV, in 9 cases.", "With three times the starts, on the same potential, 1 of 119 states and 1 of 15 tops were new or over 0.05 eV lower."], "sites": [{"site_under_the_outermost_atoms_Å": 0.0, "the_guest_lies": "in the site", "formation_energy_eV": {"rev-vdW-DF2": -1.07, "RPBE": -0.86, "BEEF-vdW": -0.85, "r²SCAN+rVV10": -1.1, "range": "0.25 eV, 26% of their mean size", "signs": "agree"}, "energy_over_that_at_4.2_Å_eV": {"rev-vdW-DF2": -2.46, "RPBE": -2.33, "BEEF-vdW": -2.33, "r²SCAN+rVV10": -2.38, "range": "0.13 eV, 5% of their mean size", "signs": "agree"}, "in_rev-vdW-DF2": {"move_off_the_site_Å": 0.71, "height_over_the_clean_face's_outermost_atoms_Å": 0.69, "nearest_neighbours_Å": {"Al": [2.82, 2.82, 2.86, 2.86, 3.22, 3.22], "Ru": [2.93, 2.93]}, "bader_charge_e": -0.28, "largest_move_of_a_film_atom_Å": 0.19, "it_and_its_neighbours_Å": "Sn 0.00 0.00 0.69; Al 1.55 2.24 -0.04; Al -1.55 -2.24 -0.04; Al 2.68 -0.72 -0.02; Al -2.68 0.72 -0.02; Ru 0.97 -2.69 0.03; Ru -0.97 2.69 0.03; Al -0.51 1.43 -2.14; Al 0.51 -1.43 -2.14"}}, {"site_under_the_outermost_atoms_Å": 2.1, "the_guest_lies": "in the site", "formation_energy_eV": {"rev-vdW-DF2": 0.79, "RPBE": 1.0, "BEEF-vdW": 1.01, "r²SCAN+rVV10": 0.84, "range": "0.22 eV, 24% of their mean size", "signs": "agree"}, "energy_over_that_at_4.2_Å_eV": {"rev-vdW-DF2": -0.6, "RPBE": -0.48, "BEEF-vdW": -0.47, "r²SCAN+rVV10": -0.44, "range": "0.16 eV, 32% of their mean size", "signs": "agree"}, "in_rev-vdW-DF2": {"move_off_the_site_Å": 0.12, "height_over_the_clean_face's_outermost_atoms_Å": -1.99, "nearest_neighbours_Å": {"Ru": [2.72, 2.72, 2.9, 2.9, 3.0, 3.0], "Al": [2.74, 2.74, 2.78, 2.78, 2.84, 2.84, 2.92, 2.92]}, "bader_charge_e": -0.19, "largest_move_of_a_film_atom_Å": 0.44, "it_and_its_neighbours_Å": "Sn 0.00 0.00 -1.99; Ru 1.83 0.62 -0.08; Ru -1.83 -0.62 -0.08; Al -1.54 -2.26 -2.09; Al 1.55 2.26 -2.09; Al -2.67 0.78 -2.09; Al 2.67 -0.78 -2.09; Al -0.53 1.50 -4.34; Al 0.53 -1.50 -4.34; Ru -0.97 2.73 -2.08; Ru 0.97 -2.73 -2.08; Al -0.55 1.64 0.37; Al 0.55 -1.64 0.37; Ru -1.95 -0.69 -4.17; Ru 1.95 0.69 -4.17"}}, {"site_under_the_outermost_atoms_Å": 4.2, "the_guest_lies": "in the site", "formation_energy_eV": {"rev-vdW-DF2": 1.39, "RPBE": 1.47, "BEEF-vdW": 1.48, "r²SCAN+rVV10": 1.28, "range": "0.20 eV, 14% of their mean size", "signs": "agree"}, "in_rev-vdW-DF2": {"move_off_the_site_Å": 0.09, "height_over_the_clean_face's_outermost_atoms_Å": -4.14, "nearest_neighbours_Å": {"Al": [2.75, 2.75, 2.79, 2.79, 2.79, 2.79, 2.8, 2.8], "Ru": [2.84, 2.84, 2.92, 2.92, 2.97, 2.97]}, "bader_charge_e": -0.45, "largest_move_of_a_film_atom_Å": 0.28, "it_and_its_neighbours_Å": "Sn 0.00 0.00 -4.14; Al -1.55 -2.26 -4.19; Al 1.55 2.26 -4.19; Al -2.68 0.77 -4.20; Al 2.68 -0.77 -4.20; Al -0.54 1.54 -1.88; Al 0.54 -1.54 -1.88; Al -0.53 1.50 -6.45; Al 0.53 -1.50 -6.45; Ru -1.91 -0.67 -2.15; Ru 1.91 0.67 -2.15; Ru -0.98 2.75 -4.18; Ru 0.98 -2.75 -4.18; Ru 1.95 0.69 -6.27; Ru -1.95 -0.69 -6.27"}}], "run_times": ["rev-vdW-DF2 single points on a crystal at several volumes in VASP, 3 runs (2 atoms): 370 to 444 s each on 16 vCPUs (AMD EPYC).", "RPBE single points on a crystal at several volumes in VASP, 3 runs (2 atoms): 29 to 45 s each on 16 vCPUs (AMD EPYC, Intel Xeon).", "BEEF-vdW single points on a crystal at several volumes in VASP, 3 runs (2 atoms): 378 to 406 s each on 16 vCPUs (AMD EPYC, Intel Xeon).", "r²SCAN+rVV10 single points on a crystal at several volumes in VASP, 3 runs (2 atoms): 96 to 303 s each on 16 vCPUs (AMD EPYC).", "a search with the learned potential PET-MAD, 4 runs (72 atoms): 36 to 50 s each on 16 vCPUs (AMD EPYC, Intel Xeon).", "rev-vdW-DF2 relaxation of a slab in VASP, with the learned potential PET-MAD choosing the steps, 5 runs (72 atoms): 670 to 1,309 s each on 16 vCPUs (AMD EPYC, Intel Xeon).", "rev-vdW-DF2 single point on a slab in VASP, with Bader's charges by critic2, 4 runs (72 atoms): 677 to 1,191 s each on 16 vCPUs (AMD EPYC, Intel Xeon).", "RPBE, BEEF-vdW and r²SCAN+rVV10 single points on a slab in VASP, 4 runs (72 atoms): 2,503 to 4,373 s each on 16 vCPUs (AMD EPYC, Intel Xeon).", "rev-vdW-DF2 test for spin in VASP, 4 runs (72 atoms): 1,728 to 7,409 s each on 16 vCPUs (AMD EPYC, Intel Xeon)."]}